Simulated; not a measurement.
{"formula": "Na2UI6", "space_group": "R-3", "property": "one free layer's structure and bands, and the energy to peel it off the crystal", "method": {"name": "r²SCAN+rVV10, with HSE06 for the gap that is marked so", "program": "dft", "known_error": "Layers with moments or a Hubbard U are all but untested against measurement, and in our tests of r²SCAN+rVV10 on others its exfoliation energies lay within the wide scatter of measurements for three crystals and 35% under the one measurement for a fourth, the gaps of 11 monolayers were on average a fifth narrower than tunnelling spectra give on a substrate (which itself narrows them), and the ionisation energies of three dichalcogenides were within 0.15 eV of the usual values on a substrate, so that with the narrow gaps their affinities came out 0.4 to 0.6 eV too large, while wide-gap BN's ionisation energy was 1.5 eV too small. Those tests were all without HSE06."}, "notes": ["The gap is called direct or indirect in the zone of the layer's magnetic cell.", "X lies along the layer's a, and Y along its b.", "The f electrons may fill other orbitals in each run in HSE06 or with spin–orbit coupling, which isn't checked, so those gaps are less sure.", "The layer's other figures leave out spin–orbit coupling.", "The free layer keeps the order of spins that it has within the crystal, and no other was tried.", "The crystal's spins or orbitals distort it. The bulk structure given here averages that out, but the layer keeps it, and its strain and contacts are counted from the distorted crystal.", "The shortest contact between the crystal's layers is I–I.", "The layer was relaxed with about 14 Å of vacuum between its images, keeping its symmetry, and wasn't tested for distortions or unstable vibrations. Its cell is converged to about 0.3% by its stress, with any steps made between relaxations in fixed cells.", "The space group and the ground state are the bulk crystal's, as are the sizes of the errors in the later notes, though their warnings about the method hold for the layer too.", "The remaining notes are on the crystal's structure and ground state.", "A partly filled 5f shell has several states in r²SCAN, and a calculation can end in one that is up to 0.1 eV per atom above the lowest, with another gap and another ranking of the magnetic orders.", "The ground state's moments on uranium are the spins alone, without the orbital moments that spin–orbit coupling brings. The real moments on uranium, and their order, may be quite different, or they may vanish.", "r²SCAN puts the filled 5f levels of uranium too high and the empty ones too low, so the real gap may be much wider than r²SCAN's, as it was by 1.5 to 2 eV in our tests of three dioxides.", "With spin–orbit coupling a gap in r²SCAN+rVV10 is usually too narrow, so it needn't be nearer the real one than the gap without.", "r²SCAN+rVV10 can choose the wrong magnetic order, or give one to a crystal that really has none."], "caution": "Some of these results are doubtful; see the notes after them.", "values": {"exfoliation_energy_meV_per_Å2": 10.7, "exfoliation_energy_meV_per_atom": 61, "layer_band_gap_eV": 1.03, "layer_gap_is_direct": true, "layer_valence_top_at": "X", "layer_conduction_bottom_at": "X", "layer_band_gap_hse06_eV": 2.83, "layer_band_gap_with_spin_orbit_eV": 0.73, "layer_ionisation_energy_eV": 6.23, "layer_electron_affinity_eV": 5.2, "layer_magnetic_order": "antiferromagnetic", "layer_thickness_between_outermost_nuclei_Å": 3.58, "layer_strain_when_freed_percent": {"least": -0.1, "greatest": 0.2}, "layer_spacing_in_the_crystal_Å": 6.92, "shortest_contact_between_layers_Å": 4.2}, "structure": {"free_layer": {"layer_group_in_its_standard_setting": "c2/m11", "cell": {"a": 7.755, "b": 13.308, "gamma": 90.0}, "columns": ["element", "x", "y", "height_Å", "moment_within_its_sphere_μB"], "atoms": [["Na", 0.0, 0.1661, 0.0, 0.0], ["Na", 0.0, 0.8339, 0.0, 0.0], ["Na", 0.5, 0.3339, 0.0, 0.0], ["Na", 0.5, 0.6661, 0.0, 0.0], ["U", 0.0, 0.5, 0.0, -2.08], ["U", 0.5, 0.0, 0.0, 2.08], ["I", 0.3149, 0.5, -1.788, 0.03], ["I", 0.8149, 0.0, -1.788, -0.03], ["I", 0.3416, 0.1585, -1.785, -0.03], ["I", 0.3416, 0.8415, -1.785, -0.03], ["I", 0.8416, 0.3415, -1.785, 0.03], ["I", 0.8416, 0.6585, -1.785, 0.03], ["I", 0.1584, 0.3415, 1.785, 0.03], ["I", 0.1584, 0.6585, 1.785, 0.03], ["I", 0.6584, 0.1585, 1.785, -0.03], ["I", 0.6584, 0.8415, 1.785, -0.03], ["I", 0.1851, 0.0, 1.788, -0.03], ["I", 0.6851, 0.5, 1.788, 0.03]], "relaxed_in": "r²SCAN+rVV10"}, "bulk_crystal": {"cell": {"a": 7.714, "c": 20.765}, "sites": [["Na", "6c", 0, 0, 0.3311], ["U", "3a", 0, 0, 0], ["I", "18f", 0.005, 0.3201, 0.0853]], "relaxed_in": "r²SCAN+rVV10", "starting_structure": "a calculated one from the Materials Project"}}, "ground_state": {"method": "r²SCAN+rVV10", "program": "dft", "energy_above_hull_meV_per_atom": 0, "magnetic_order": "antiferromagnetic", "kind_of_order_is_decided_in_this_method": false}, "notes_on_the_results": {"notes": ["Where the edges lie is less sure than the gap, since other valleys may come close.", "In HSE06, by the DFT code, at the same positions and without spin–orbit coupling, the layer's gap is 2.83 eV. That is from a start with the d or f orbitals filled another way, which ends 3 meV per atom below the usual start, with no atom moved. The crystal's gap in HSE06 is 2.57 eV.", "In the DFT code's r²SCAN+rVV10, the layer's gap is 0.73 eV with spin–orbit coupling and 1.03 eV without. The gaps alone don't show whether it has inverted the bands. The edges weren't searched for, so the gap with it may be narrower. The run with the coupling was started with the spins along the layer's normal.", "The cell given is the layer's magnetic one, with 2 times the area of its chemical cell.", "The layer keeps about the crystal's gap, which suggests that its f electrons fill the same orbitals. If they don't, the exfoliation energy may be far off.", "The remaining notes are on the crystal's structure and ground state.", "The magnetic order is undecided, since the states that were compared may fill their orbitals differently.", "In its magnetic order, a distortion strains the crystal by up to 0.4% and shifts atoms by up to 0.01 Å, which is averaged out in the structure that is given.", "The ground state's band edges weren't searched for again with spin–orbit coupling, so its gap with that may be too wide."]}, "run_times": {"this_property": ["r²SCAN+rVV10 single point, 9 runs (18 atoms, spin-polarised): from 19 s (6 k-points, cell with vacuum) to 41 s (72 k-points) on 16 vCPUs (AMD EPYC), summing to 4.7 min.", "r²SCAN+rVV10 relaxation in a fixed cell, 5 runs (18 atoms, 12 k-points, spin-polarised, cell with vacuum): from 33 s (4 steps) to 52 s (5 steps) on 16 vCPUs (AMD EPYC), summing to 3.5 min.", "r²SCAN+rVV10 single point with band energies, 5 runs (18 atoms, spin-polarised, cell with vacuum): from 42 s (4 k-points, bands at 11 k-points) to 4.9 min (6 k-points, bands at 33 k-points) on 16 vCPUs, summing to 11 min.", "HSE06 single point with band energies, with its SCF unconverged (18 atoms, 4 k-points, bands at 2 k-points, spin-polarised, cell with vacuum): 3.1 min on 32 vCPUs (Intel Xeon).", "HSE06 single point with band energies, 4 runs (18 atoms, spin-polarised): from 11 min (12 k-points, bands at 7 k-points) to 57 min (4 k-points, bands at 2 k-points, cell with vacuum) on 32 vCPUs, summing to 2.7 h.", "PBEsol+U single point, 4 runs (18 atoms, spin-polarised): from 15 s (4 k-points) to 87 s (2 k-points, cell with vacuum) on 4 vCPUs, summing to 3.1 min.", "PBEsol+U search for the lowest filling of the orbitals, 2 runs (18 atoms, spin-polarised, light settings): 2.1 min (4 k-points) and 4.8 min (2 k-points, cell with vacuum) on 4 vCPUs.", "r²SCAN+rVV10+SOC single point with band energies (18 atoms, 4 k-points, bands at 11 k-points, cell with vacuum): 87 s on 16 vCPUs (AMD EPYC).", "Together these used 94 vCPU-hours."]}}